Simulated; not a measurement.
{"series": "A molecule breaks one of a surface atom's bonds (the etchant: H₂O; the proton's relay: none; the surface: β-Si₃N₄(0001) with 6.0 OH and 6.0 NH per nm²; the site: 1; the atom's end groups at first: (OH); the kind of bond: one to the solid; the earlier steps' gas: H₂O)", "what_changes": "the number of earlier steps on that atom, and where an atom has unlike bonds the one that breaks", "about": "These values are gathered from the members' own records, and the series may have further members that aren't given here. A pair of members is compared in the methods that have both. The methods disagree on it if two put it in opposite orders, each by more than any stated margin, and it's otherwise too close to tell if one is within that margin. Signs are counted likewise. A percentage is null where the mean size is within the margin. Agreement between methods doesn't show that they're right.", "quantities": [{"quantity": "the barrier from the lowest earlier minimum on the surface to the saddle, in eV", "methods_and_checks": ["Plane-wave PAW DFT on slabs in VASP 6.6.1, with no zero-point terms. A learned potential proposed the structures, r²SCAN+rVV10 converged them, and any other method is a single point on those. Where 17 saddles from the same search were set against experiments, mostly for small molecules on silicon and metals, r²SCAN+rVV10's energy from the gas was off by 0.38 eV on average (70% of their mean size), and too low in 16. Against seven measured activation energies of eliminations from silanes, halodisilanes and germanes in the gas, r²SCAN+rVV10 with zero-point terms was off by 0.18 eV on average (8%), and missed our mark on the changes between like reactions (0.28 eV off, or about 100% of their mean size). On those molecules ωB97M-V (7%) and CCSD(T) (5%) met our marks. The highest step of one atom's removal didn't predict the measured activation energies of eight whole etches of Si and SiO₂, and missed our mark. Three of those, all by halogens or their atoms, had a stage for which no path to a stable product was found, and the other five were off by 0.8 eV on average (about 80%). These checks, and any counts of repeated searches, are from calculations in our DFT code, another code. The quickest 26 of 28 steps that were searched afresh in both codes had the same sort of outcome, though in one a search found only a part of the path. Their r²SCAN+rVV10 barriers and other energies differed by a mean 0.018 eV (under 2%), and by at most 0.05 eV but for two reaction energies (0.13 and 0.28 eV), whose searches probably found different products. The other 2 weren't compared. RPBE has no dispersion term, so can put a state that dispersion binds, as it does a large adsorbed molecule, far too high. The methods' agreement is therefore also counted without it. A value “on a cluster” is a hybrid's on the slab, corrected to the named method on a cluster that is cut from it, and so isn't independent of that hybrid's."], "members": [{"member": "0, (*N)₂(*NH)Si(OH), bond to *N (a back bond)", "note": "Its own record lists a doubt.", "r²SCAN+rVV10": 1.97, "CCSD(T) on a cluster": 2.1, "HSE06-D3(BJ)": 2.04, "rev-vdW-DF2": 1.9, "RPBE": 2.12, "ωB97M-V on a cluster": 2.07}, {"member": "0, (*N)₂(*NH)Si(OH), bond to *NH (a back bond)", "note": "Its own record lists a doubt. The bond may stay as a dative one, so this is an addition across it.", "r²SCAN+rVV10": 2.0, "CCSD(T) on a cluster": 2.16, "HSE06-D3(BJ)": 2.08, "rev-vdW-DF2": 1.94, "RPBE": 2.28, "ωB97M-V on a cluster": 2.1}, {"member": "1, (*N)₂Si(OH)₂, bond to *N (a back bond)", "note": "Its own record lists a doubt. In its product the site's dative bond has parted too. The last earlier step costs about 1 eV or more in r²SCAN+rVV10, and the values here include the relief of any strain that it left.", "r²SCAN+rVV10": 1.19, "CCSD(T) on a cluster": 1.33, "HSE06-D3(BJ)": 1.31, "rev-vdW-DF2": 1.21, "RPBE": 1.46, "ωB97M-V on a cluster": 1.29}, {"member": "2, (*N)Si(OH)₃, bond to *N (a back bond)", "note": "Its own record lists a doubt. It counts from a form of the surface 0.13 eV below the prepared one.", "r²SCAN+rVV10": 2.01, "HSE06-D3(BJ)": 2.11, "rev-vdW-DF2": 1.94, "RPBE": 1.96}], "agreement": {"margin": 0.03, "all methods but CCSD(T) on a cluster and RPBE and ωB97M-V on a cluster": {"on_each_member's_sign": {"agree": 4, "disagree": 0}, "on_each_pair's_order": {"agree": 4, "disagree": 0, "too_close_to_tell": 2}}, "all methods": {"on_each_member's_sign": {"agree": 4, "disagree": 0}, "on_each_pair's_order": {"agree": 3, "disagree": 1, "too_close_to_tell": 2}}, "HSE06-D3(BJ) against r²SCAN+rVV10": {"on_each_member's_sign": {"agree": 4, "disagree": 0}, "on_each_pair's_order": {"agree": 4, "disagree": 0, "too_close_to_tell": 2}, "mean_difference": 0.0925, "mean_absolute_difference_as_percent_of_the_mean_size": 5.2, "mean_absolute_difference_in_changes_between_members_as_percent_of_their_mean_size": 6.8}, "rev-vdW-DF2 against r²SCAN+rVV10": {"on_each_member's_sign": {"agree": 4, "disagree": 0}, "on_each_pair's_order": {"agree": 4, "disagree": 0, "too_close_to_tell": 2}, "mean_difference": -0.045, "mean_absolute_difference_as_percent_of_the_mean_size": 3.1, "mean_absolute_difference_in_changes_between_members_as_percent_of_their_mean_size": 11.2}, "RPBE against r²SCAN+rVV10": {"on_each_member's_sign": {"agree": 4, "disagree": 0}, "on_each_pair's_order": {"agree": 3, "disagree": 1, "too_close_to_tell": 2}, "mean_difference": 0.163, "mean_absolute_difference_as_percent_of_the_mean_size": 10.5, "mean_absolute_difference_in_changes_between_members_as_percent_of_their_mean_size": 44.6}, "CCSD(T) on a cluster against r²SCAN+rVV10": {"on_each_member's_sign": {"agree": 3, "disagree": 0}, "on_each_pair's_order": {"agree": 2, "disagree": 0, "too_close_to_tell": 1}, "mean_difference": 0.143, "mean_absolute_difference_as_percent_of_the_mean_size": 8.3, "mean_absolute_difference_in_changes_between_members_as_percent_of_their_mean_size": 3.7}, "ωB97M-V on a cluster against r²SCAN+rVV10": {"on_each_member's_sign": {"agree": 3, "disagree": 0}, "on_each_pair's_order": {"agree": 2, "disagree": 0, "too_close_to_tell": 1}, "mean_difference": 0.1, "mean_absolute_difference_as_percent_of_the_mean_size": 5.8, "mean_absolute_difference_in_changes_between_members_as_percent_of_their_mean_size": 0.0}}}, {"quantity": "the largest rise on the whole way from the reactants to the products, any desorption included, in eV", "methods_and_checks": ["Plane-wave PAW DFT on slabs in VASP 6.6.1, with no zero-point terms. A learned potential proposed the structures, r²SCAN+rVV10 converged them, and any other method is a single point on those. Where 17 saddles from the same search were set against experiments, mostly for small molecules on silicon and metals, r²SCAN+rVV10's energy from the gas was off by 0.38 eV on average (70% of their mean size), and too low in 16. Against seven measured activation energies of eliminations from silanes, halodisilanes and germanes in the gas, r²SCAN+rVV10 with zero-point terms was off by 0.18 eV on average (8%), and missed our mark on the changes between like reactions (0.28 eV off, or about 100% of their mean size). On those molecules ωB97M-V (7%) and CCSD(T) (5%) met our marks. The highest step of one atom's removal didn't predict the measured activation energies of eight whole etches of Si and SiO₂, and missed our mark. Three of those, all by halogens or their atoms, had a stage for which no path to a stable product was found, and the other five were off by 0.8 eV on average (about 80%). These checks, and any counts of repeated searches, are from calculations in our DFT code, another code. The quickest 26 of 28 steps that were searched afresh in both codes had the same sort of outcome, though in one a search found only a part of the path. Their r²SCAN+rVV10 barriers and other energies differed by a mean 0.018 eV (under 2%), and by at most 0.05 eV but for two reaction energies (0.13 and 0.28 eV), whose searches probably found different products. The other 2 weren't compared. RPBE has no dispersion term, so can put a state that dispersion binds, as it does a large adsorbed molecule, far too high. The methods' agreement is therefore also counted without it. A value “on a cluster” is a hybrid's on the slab, corrected to the named method on a cluster that is cut from it, and so isn't independent of that hybrid's."], "members": [{"member": "0, (*N)₂(*NH)Si(OH), bond to *N (a back bond)", "note": "Its own record lists a doubt.", "r²SCAN+rVV10": 1.97, "CCSD(T) on a cluster": 2.1, "HSE06-D3(BJ)": 2.04, "rev-vdW-DF2": 1.9, "RPBE": 2.12, "ωB97M-V on a cluster": 2.07}, {"member": "0, (*N)₂(*NH)Si(OH), bond to *NH (a back bond)", "note": "Its own record lists a doubt. The bond may stay as a dative one, so this is an addition across it.", "r²SCAN+rVV10": 2.0, "CCSD(T) on a cluster": 2.16, "HSE06-D3(BJ)": 2.08, "rev-vdW-DF2": 1.94, "RPBE": 2.28, "ωB97M-V on a cluster": 2.1}, {"member": "1, (*N)₂Si(OH)₂, bond to *N (a back bond)", "note": "Its own record lists a doubt. In its product the site's dative bond has parted too. The last earlier step costs about 1 eV or more in r²SCAN+rVV10, and the values here include the relief of any strain that it left.", "r²SCAN+rVV10": 1.19, "CCSD(T) on a cluster": 1.33, "HSE06-D3(BJ)": 1.31, "rev-vdW-DF2": 1.21, "RPBE": 1.46, "ωB97M-V on a cluster": 1.29}, {"member": "2, (*N)Si(OH)₃, bond to *N (a back bond)", "note": "Its own record lists a doubt. It counts from a form of the surface 0.13 eV below the prepared one.", "r²SCAN+rVV10": 2.01, "HSE06-D3(BJ)": 2.11, "rev-vdW-DF2": 1.94, "RPBE": 1.96}], "agreement": {"margin": 0.03, "all methods but CCSD(T) on a cluster and RPBE and ωB97M-V on a cluster": {"on_each_member's_sign": {"agree": 4, "disagree": 0}, "on_each_pair's_order": {"agree": 4, "disagree": 0, "too_close_to_tell": 2}}, "all methods": {"on_each_member's_sign": {"agree": 4, "disagree": 0}, "on_each_pair's_order": {"agree": 3, "disagree": 1, "too_close_to_tell": 2}}, "HSE06-D3(BJ) against r²SCAN+rVV10": {"on_each_member's_sign": {"agree": 4, "disagree": 0}, "on_each_pair's_order": {"agree": 4, "disagree": 0, "too_close_to_tell": 2}, "mean_difference": 0.0925, "mean_absolute_difference_as_percent_of_the_mean_size": 5.2, "mean_absolute_difference_in_changes_between_members_as_percent_of_their_mean_size": 6.8}, "rev-vdW-DF2 against r²SCAN+rVV10": {"on_each_member's_sign": {"agree": 4, "disagree": 0}, "on_each_pair's_order": {"agree": 4, "disagree": 0, "too_close_to_tell": 2}, "mean_difference": -0.045, "mean_absolute_difference_as_percent_of_the_mean_size": 3.1, "mean_absolute_difference_in_changes_between_members_as_percent_of_their_mean_size": 11.2}, "RPBE against r²SCAN+rVV10": {"on_each_member's_sign": {"agree": 4, "disagree": 0}, "on_each_pair's_order": {"agree": 3, "disagree": 1, "too_close_to_tell": 2}, "mean_difference": 0.163, "mean_absolute_difference_as_percent_of_the_mean_size": 10.5, "mean_absolute_difference_in_changes_between_members_as_percent_of_their_mean_size": 44.6}, "CCSD(T) on a cluster against r²SCAN+rVV10": {"on_each_member's_sign": {"agree": 3, "disagree": 0}, "on_each_pair's_order": {"agree": 2, "disagree": 0, "too_close_to_tell": 1}, "mean_difference": 0.143, "mean_absolute_difference_as_percent_of_the_mean_size": 8.3, "mean_absolute_difference_in_changes_between_members_as_percent_of_their_mean_size": 3.7}, "ωB97M-V on a cluster against r²SCAN+rVV10": {"on_each_member's_sign": {"agree": 3, "disagree": 0}, "on_each_pair's_order": {"agree": 2, "disagree": 0, "too_close_to_tell": 1}, "mean_difference": 0.1, "mean_absolute_difference_as_percent_of_the_mean_size": 5.8, "mean_absolute_difference_in_changes_between_members_as_percent_of_their_mean_size": 0.0}}}, {"quantity": "the saddle's energy from the gas, in eV", "methods_and_checks": ["Plane-wave PAW DFT on slabs in VASP 6.6.1, with no zero-point terms. A learned potential proposed the structures, r²SCAN+rVV10 converged them, and any other method is a single point on those. Where 17 saddles from the same search were set against experiments, mostly for small molecules on silicon and metals, r²SCAN+rVV10's energy from the gas was off by 0.38 eV on average (70% of their mean size), and too low in 16. Against seven measured activation energies of eliminations from silanes, halodisilanes and germanes in the gas, r²SCAN+rVV10 with zero-point terms was off by 0.18 eV on average (8%), and missed our mark on the changes between like reactions (0.28 eV off, or about 100% of their mean size). On those molecules ωB97M-V (7%) and CCSD(T) (5%) met our marks. The highest step of one atom's removal didn't predict the measured activation energies of eight whole etches of Si and SiO₂, and missed our mark. Three of those, all by halogens or their atoms, had a stage for which no path to a stable product was found, and the other five were off by 0.8 eV on average (about 80%). These checks, and any counts of repeated searches, are from calculations in our DFT code, another code. The quickest 26 of 28 steps that were searched afresh in both codes had the same sort of outcome, though in one a search found only a part of the path. Their r²SCAN+rVV10 barriers and other energies differed by a mean 0.018 eV (under 2%), and by at most 0.05 eV but for two reaction energies (0.13 and 0.28 eV), whose searches probably found different products. The other 2 weren't compared. RPBE has no dispersion term, so can put a state that dispersion binds, as it does a large adsorbed molecule, far too high. The methods' agreement is therefore also counted without it. A value “on a cluster” is a hybrid's on the slab, corrected to the named method on a cluster that is cut from it, and so isn't independent of that hybrid's."], "members": [{"member": "0, (*N)₂(*NH)Si(OH), bond to *N (a back bond)", "note": "Its own record lists a doubt.", "r²SCAN+rVV10": 1.33, "CCSD(T) on a cluster": 1.55, "HSE06-D3(BJ)": 1.46, "rev-vdW-DF2": 1.32, "RPBE": 1.89, "ωB97M-V on a cluster": 1.5}, {"member": "0, (*N)₂(*NH)Si(OH), bond to *NH (a back bond)", "note": "Its own record lists a doubt. The bond may stay as a dative one, so this is an addition across it.", "r²SCAN+rVV10": 1.37, "CCSD(T) on a cluster": 1.62, "HSE06-D3(BJ)": 1.5, "rev-vdW-DF2": 1.36, "RPBE": 2.05, "ωB97M-V on a cluster": 1.54}, {"member": "1, (*N)₂Si(OH)₂, bond to *N (a back bond)", "note": "Its own record lists a doubt. In its product the site's dative bond has parted too. The last earlier step costs about 1 eV or more in r²SCAN+rVV10, and the values here include the relief of any strain that it left.", "r²SCAN+rVV10": 0.43, "CCSD(T) on a cluster": 0.64, "HSE06-D3(BJ)": 0.57, "rev-vdW-DF2": 0.48, "RPBE": 0.98, "ωB97M-V on a cluster": 0.58}, {"member": "2, (*N)Si(OH)₃, bond to *N (a back bond)", "note": "Its own record lists a doubt. It counts from a form of the surface 0.13 eV below the prepared one.", "r²SCAN+rVV10": 1.17, "CCSD(T) on a cluster": 1.47, "HSE06-D3(BJ)": 1.35, "rev-vdW-DF2": 1.18, "RPBE": 1.7, "ωB97M-V on a cluster": 1.4}], "agreement": {"margin": 0.03, "all methods but CCSD(T) on a cluster and RPBE and ωB97M-V on a cluster": {"on_each_member's_sign": {"agree": 4, "disagree": 0}, "on_each_pair's_order": {"agree": 6, "disagree": 0}}, "all methods": {"on_each_member's_sign": {"agree": 4, "disagree": 0}, "on_each_pair's_order": {"agree": 6, "disagree": 0}}, "HSE06-D3(BJ) against r²SCAN+rVV10": {"on_each_member's_sign": {"agree": 4, "disagree": 0}, "on_each_pair's_order": {"agree": 6, "disagree": 0}, "mean_difference": 0.145, "mean_absolute_difference_as_percent_of_the_mean_size": 13.5, "mean_absolute_difference_in_changes_between_members_as_percent_of_their_mean_size": 5.4}, "rev-vdW-DF2 against r²SCAN+rVV10": {"on_each_member's_sign": {"agree": 4, "disagree": 0}, "on_each_pair's_order": {"agree": 6, "disagree": 0}, "mean_difference": 0.01, "mean_absolute_difference_as_percent_of_the_mean_size": 1.9, "mean_absolute_difference_in_changes_between_members_as_percent_of_their_mean_size": 6.7}, "CCSD(T) on a cluster against r²SCAN+rVV10": {"on_each_member's_sign": {"agree": 4, "disagree": 0}, "on_each_pair's_order": {"agree": 6, "disagree": 0}, "mean_difference": 0.245, "mean_absolute_difference_as_percent_of_the_mean_size": 22.8, "mean_absolute_difference_in_changes_between_members_as_percent_of_their_mean_size": 10.1}, "RPBE against r²SCAN+rVV10": {"on_each_member's_sign": {"agree": 4, "disagree": 0}, "on_each_pair's_order": {"agree": 6, "disagree": 0}, "mean_difference": 0.58, "mean_absolute_difference_as_percent_of_the_mean_size": 54.0, "mean_absolute_difference_in_changes_between_members_as_percent_of_their_mean_size": 15.4}, "ωB97M-V on a cluster against r²SCAN+rVV10": {"on_each_member's_sign": {"agree": 4, "disagree": 0}, "on_each_pair's_order": {"agree": 6, "disagree": 0}, "mean_difference": 0.18, "mean_absolute_difference_as_percent_of_the_mean_size": 16.7, "mean_absolute_difference_in_changes_between_members_as_percent_of_their_mean_size": 8.1}}}, {"quantity": "the adsorption energy, in eV", "methods_and_checks": ["Plane-wave PAW DFT on slabs in VASP 6.6.1, with no zero-point terms. A learned potential proposed the structures, r²SCAN+rVV10 converged them, and any other method is a single point on those. Where 17 saddles from the same search were set against experiments, mostly for small molecules on silicon and metals, r²SCAN+rVV10's energy from the gas was off by 0.38 eV on average (70% of their mean size), and too low in 16. Against seven measured activation energies of eliminations from silanes, halodisilanes and germanes in the gas, r²SCAN+rVV10 with zero-point terms was off by 0.18 eV on average (8%), and missed our mark on the changes between like reactions (0.28 eV off, or about 100% of their mean size). On those molecules ωB97M-V (7%) and CCSD(T) (5%) met our marks. The highest step of one atom's removal didn't predict the measured activation energies of eight whole etches of Si and SiO₂, and missed our mark. Three of those, all by halogens or their atoms, had a stage for which no path to a stable product was found, and the other five were off by 0.8 eV on average (about 80%). These checks, and any counts of repeated searches, are from calculations in our DFT code, another code. The quickest 26 of 28 steps that were searched afresh in both codes had the same sort of outcome, though in one a search found only a part of the path. Their r²SCAN+rVV10 barriers and other energies differed by a mean 0.018 eV (under 2%), and by at most 0.05 eV but for two reaction energies (0.13 and 0.28 eV), whose searches probably found different products. The other 2 weren't compared. RPBE has no dispersion term, so can put a state that dispersion binds, as it does a large adsorbed molecule, far too high. The methods' agreement is therefore also counted without it. A value “on a cluster” is a hybrid's on the slab, corrected to the named method on a cluster that is cut from it, and so isn't independent of that hybrid's."], "members": [{"member": "0, (*N)₂(*NH)Si(OH), bond to *N (a back bond)", "note": "Its own record lists a doubt.", "r²SCAN+rVV10": -0.64, "CCSD(T) on a cluster": -0.55, "HSE06-D3(BJ)": -0.58, "rev-vdW-DF2": -0.58, "RPBE": -0.23, "ωB97M-V on a cluster": -0.57}, {"member": "0, (*N)₂(*NH)Si(OH), bond to *NH (a back bond)", "note": "Its own record lists a doubt. The bond may stay as a dative one, so this is an addition across it.", "r²SCAN+rVV10": -0.64, "CCSD(T) on a cluster": -0.54, "HSE06-D3(BJ)": -0.58, "rev-vdW-DF2": -0.58, "RPBE": -0.23, "ωB97M-V on a cluster": -0.56}, {"member": "1, (*N)₂Si(OH)₂, bond to *N (a back bond)", "note": "Its own record lists a doubt. In its product the site's dative bond has parted too.", "r²SCAN+rVV10": -0.77, "CCSD(T) on a cluster": -0.69, "HSE06-D3(BJ)": -0.74, "rev-vdW-DF2": -0.72, "RPBE": -0.48, "ωB97M-V on a cluster": -0.71}, {"member": "2, (*N)Si(OH)₃, bond to *N (a back bond)", "note": "Its own record lists a doubt. It counts from a form of the surface 0.13 eV below the prepared one.", "r²SCAN+rVV10": -0.84, "HSE06-D3(BJ)": -0.76, "rev-vdW-DF2": -0.76, "RPBE": -0.26}], "agreement": {"margin": 0.03, "all methods but CCSD(T) on a cluster and RPBE and ωB97M-V on a cluster": {"on_each_member's_sign": {"agree": 4, "disagree": 0}, "on_each_pair's_order": {"agree": 4, "disagree": 0, "too_close_to_tell": 2}}, "all methods": {"on_each_member's_sign": {"agree": 4, "disagree": 0}, "on_each_pair's_order": {"agree": 2, "disagree": 1, "too_close_to_tell": 3}}, "HSE06-D3(BJ) against r²SCAN+rVV10": {"on_each_member's_sign": {"agree": 4, "disagree": 0}, "on_each_pair's_order": {"agree": 4, "disagree": 0, "too_close_to_tell": 2}, "mean_difference": 0.0575, "mean_absolute_difference_as_percent_of_the_mean_size": 8.0, "mean_absolute_difference_in_changes_between_members_as_percent_of_their_mean_size": 20.5}, "rev-vdW-DF2 against r²SCAN+rVV10": {"on_each_member's_sign": {"agree": 4, "disagree": 0}, "on_each_pair's_order": {"agree": 5, "disagree": 0, "too_close_to_tell": 1}, "mean_difference": 0.0625, "mean_absolute_difference_as_percent_of_the_mean_size": 8.7, "mean_absolute_difference_in_changes_between_members_as_percent_of_their_mean_size": 12.3}, "RPBE against r²SCAN+rVV10": {"on_each_member's_sign": {"agree": 4, "disagree": 0}, "on_each_pair's_order": {"agree": 2, "disagree": 1, "too_close_to_tell": 3}, "mean_difference": 0.422, "mean_absolute_difference_as_percent_of_the_mean_size": 58.5, "mean_absolute_difference_in_changes_between_members_as_percent_of_their_mean_size": 119.2}, "CCSD(T) on a cluster against r²SCAN+rVV10": {"on_each_member's_sign": {"agree": 3, "disagree": 0}, "on_each_pair's_order": {"agree": 2, "disagree": 0, "too_close_to_tell": 1}, "mean_difference": 0.09, "mean_absolute_difference_as_percent_of_the_mean_size": 13.2, "mean_absolute_difference_in_changes_between_members_as_percent_of_their_mean_size": 15.4}, "ωB97M-V on a cluster against r²SCAN+rVV10": {"on_each_member's_sign": {"agree": 3, "disagree": 0}, "on_each_pair's_order": {"agree": 2, "disagree": 0, "too_close_to_tell": 1}, "mean_difference": 0.07, "mean_absolute_difference_as_percent_of_the_mean_size": 10.2, "mean_absolute_difference_in_changes_between_members_as_percent_of_their_mean_size": 15.4}}}, {"quantity": "the reaction energy, in eV", "methods_and_checks": ["Plane-wave PAW DFT on slabs in VASP 6.6.1, with no zero-point terms. A learned potential proposed the structures, r²SCAN+rVV10 converged them, and any other method is a single point on those. Where 17 saddles from the same search were set against experiments, mostly for small molecules on silicon and metals, r²SCAN+rVV10's energy from the gas was off by 0.38 eV on average (70% of their mean size), and too low in 16. Against seven measured activation energies of eliminations from silanes, halodisilanes and germanes in the gas, r²SCAN+rVV10 with zero-point terms was off by 0.18 eV on average (8%), and missed our mark on the changes between like reactions (0.28 eV off, or about 100% of their mean size). On those molecules ωB97M-V (7%) and CCSD(T) (5%) met our marks. The highest step of one atom's removal didn't predict the measured activation energies of eight whole etches of Si and SiO₂, and missed our mark. Three of those, all by halogens or their atoms, had a stage for which no path to a stable product was found, and the other five were off by 0.8 eV on average (about 80%). These checks, and any counts of repeated searches, are from calculations in our DFT code, another code. The quickest 26 of 28 steps that were searched afresh in both codes had the same sort of outcome, though in one a search found only a part of the path. Their r²SCAN+rVV10 barriers and other energies differed by a mean 0.018 eV (under 2%), and by at most 0.05 eV but for two reaction energies (0.13 and 0.28 eV), whose searches probably found different products. The other 2 weren't compared. RPBE has no dispersion term, so can put a state that dispersion binds, as it does a large adsorbed molecule, far too high. The methods' agreement is therefore also counted without it. A value “on a cluster” is a hybrid's on the slab, corrected to the named method on a cluster that is cut from it, and so isn't independent of that hybrid's."], "members": [{"member": "0, (*N)₂(*NH)Si(OH), bond to *N (a back bond)", "note": "Its own record lists a doubt. It's to the lowest product found, which is at another bond or site than the path. The path's own is +0.49 eV in r²SCAN+rVV10.", "r²SCAN+rVV10": -0.04, "HSE06-D3(BJ)": 0.11, "rev-vdW-DF2": 0.07, "RPBE": 0.43}, {"member": "0, (*N)₂(*NH)Si(OH), bond to *NH (a back bond)", "note": "Its own record lists a doubt. The bond may stay as a dative one, so this is an addition across it.", "r²SCAN+rVV10": 0.89, "CCSD(T) on a cluster": 1.03, "HSE06-D3(BJ)": 1.02, "rev-vdW-DF2": 0.91, "RPBE": 1.66, "ωB97M-V on a cluster": 0.99}, {"member": "1, (*N)₂Si(OH)₂, bond to *N (a back bond)", "note": "Its own record lists a doubt. It's to the lowest product found. The path's own is -1.75 eV in r²SCAN+rVV10. The lowest product also has Si85–N99 parted, which its energy includes. The last earlier step costs about 1 eV or more in r²SCAN+rVV10, and the values here include the relief of any strain that it left.", "r²SCAN+rVV10": -1.94, "HSE06-D3(BJ)": -1.76, "rev-vdW-DF2": -1.73, "RPBE": -1.88}, {"member": "2, (*N)Si(OH)₃, bond to *N (a back bond)", "note": "Its own record lists a doubt. It counts from a form of the surface 0.13 eV below the prepared one.", "r²SCAN+rVV10": -0.04, "CCSD(T) on a cluster": 0.01, "HSE06-D3(BJ)": 0.04, "rev-vdW-DF2": -0.02, "RPBE": -0.74, "ωB97M-V on a cluster": 0.0}], "agreement": {"margin": 0.03, "all methods but RPBE and CCSD(T) on a cluster and ωB97M-V on a cluster": {"on_each_member's_sign": {"agree": 2, "disagree": 2}, "on_each_pair's_order": {"agree": 5, "disagree": 0, "too_close_to_tell": 1}}, "all methods": {"on_each_member's_sign": {"agree": 2, "disagree": 2}, "on_each_pair's_order": {"agree": 5, "disagree": 0, "too_close_to_tell": 1}}, "HSE06-D3(BJ) against r²SCAN+rVV10": {"on_each_member's_sign": {"agree": 2, "disagree": 2}, "on_each_pair's_order": {"agree": 5, "disagree": 0, "too_close_to_tell": 1}, "mean_difference": 0.135, "mean_absolute_difference_as_percent_of_the_mean_size": 18.6, "mean_absolute_difference_in_changes_between_members_as_percent_of_their_mean_size": 3.8}, "rev-vdW-DF2 against r²SCAN+rVV10": {"on_each_member's_sign": {"agree": 2, "disagree": 1, "too_close_to_tell": 1}, "on_each_pair's_order": {"agree": 5, "disagree": 0, "too_close_to_tell": 1}, "mean_difference": 0.09, "mean_absolute_difference_as_percent_of_the_mean_size": 12.4, "mean_absolute_difference_in_changes_between_members_as_percent_of_their_mean_size": 7.8}, "RPBE against r²SCAN+rVV10": {"on_each_member's_sign": {"agree": 3, "disagree": 1}, "on_each_pair's_order": {"agree": 5, "disagree": 0, "too_close_to_tell": 1}, "mean_difference": 0.15, "mean_absolute_difference_as_percent_of_the_mean_size": 68.7, "mean_absolute_difference_in_changes_between_members_as_percent_of_their_mean_size": 56.8}, "CCSD(T) on a cluster against r²SCAN+rVV10": {"on_each_member's_sign": {"agree": 1, "disagree": 0, "too_close_to_tell": 1}, "on_each_pair's_order": {"agree": 1, "disagree": 0}, "mean_difference": 0.095, "mean_absolute_difference_as_percent_of_the_mean_size": 20.4, "mean_absolute_difference_in_changes_between_members_as_percent_of_their_mean_size": 9.7}, "ωB97M-V on a cluster against r²SCAN+rVV10": {"on_each_member's_sign": {"agree": 1, "disagree": 0, "too_close_to_tell": 1}, "on_each_pair's_order": {"agree": 1, "disagree": 0}, "mean_difference": 0.07, "mean_absolute_difference_as_percent_of_the_mean_size": 15.1, "mean_absolute_difference_in_changes_between_members_as_percent_of_their_mean_size": 6.5}}}]}